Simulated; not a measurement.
{"formula": "Cs4PuCl7", "space_group": "C2/m", "property": "refractive index and optical absorption", "method": {"name": "r²SCAN+rVV10 by independent particles, moved to HSE06's gap, without excitons, local fields, phonons or spin–orbit coupling", "program": "dft", "known_error": "We have no test on magnets, and in our tests on 54 other crystals with direct gaps over 1.2 eV, it missed the refractive index measured below the gap by 3% on average."}, "notes": ["Spin–orbit coupling, which is left out, splits a partly filled f shell, and may change the gap and this spectrum markedly.", "The onsets share the error of HSE06's gap. We have no test on such magnets, and in our tests on four magnetic dioxides of actinides HSE06 missed the measured gap by 0.3 eV on average.", "Coordinates of k are in the reciprocal axes of the conventional cell.", "The remaining notes are on the crystal's structure and ground state.", "A partly filled 5f shell has several states in r²SCAN, and a calculation can end in one that is up to 0.1 eV per atom above the lowest, with another gap and another ranking of the magnetic orders.", "r²SCAN puts the filled 5f levels of plutonium too high and the empty ones too low, so the real gap may be much wider than r²SCAN's, as it was by 1.5 to 2 eV in our tests of three dioxides.", "With spin–orbit coupling a gap in r²SCAN+rVV10 is usually too narrow, so it needn't be nearer the real one than the gap without.", "r²SCAN+rVV10 can choose the wrong magnetic order, or give one to a crystal that really has none."], "caution": "Some of these results are doubtful; see the notes after them.", "structure": {"cell": {"a": 23.724, "b": 5.523, "c": 7.424, "beta": 104.4}, "sites": [["Cs", "4i", 0.301, 0, 0.7931], ["Cs", "4i", 0.418, 0, 0.3576], ["Pu", "2a", 0, 0, 0], ["Cl", "2b", 0, 0.5, 0], ["Cl", "4i", 0.0531, 0, 0.3614], ["Cl", "4i", 0.107, 0, 0.9366], ["Cl", "4i", 0.2797, 0, 0.2914]], "relaxed_in": "r²SCAN+rVV10", "starting_structure": "a calculated one from the Alexandria database"}, "values": {"refractive_index_at_long_wavelengths": 1.56, "electronic_permittivity": 2.44, "refractive_index_at_589_nm": 1.58, "refractive_index_at_589_nm_by_polarisation": {"at 20° from c": 1.57, "along b": 1.58, "at 34° from a": 1.58}, "birefringence_at_long_wavelengths": 0.013, "birefringence_at_589_nm": 0.014, "abbe_number": 55, "onset_of_direct_absorption_at_1_per_μm_eV": 3.99, "onset_above_band_gap_eV": 0.49, "onset_of_direct_absorption_at_10_per_μm_eV": 6.49, "direct_absorption_at_589_nm_per_μm": 0, "efficiency_of_an_ideal_solar_cell_0.5_μm_thick_by_direct_absorption_percent": 0.0}, "ground_state": {"method": "r²SCAN+rVV10", "program": "dft", "energy_above_hull_meV_per_atom": 94, "magnetic_order": "ferromagnetic", "kind_of_order_is_decided_in_this_method": false}, "notes_on_the_results": {"notes": ["Every transition is moved up by 2.64 eV, which makes the least direct gap 3.66 eV, as in HSE06. The band gap in HSE06 is 3.49 eV, and without phonons nothing is absorbed between the two.", "The transition across r²SCAN+rVV10's least direct gap, at the zone-boundary point k = (0.5, 0.5, 0), is forbidden or nearly so: its Kane energy 2|p|²/m is under 0.01 eV. No transition at that point up to 3.0 eV higher has a mean Kane energy of 1 eV.", "Direct absorption that is under 1 per μm, but can still matter in a thick piece, begins at the least direct gap of 3.66 eV.", "Some polarisation reaches 1 per μm at 3.97 eV, but from 4.27 to 5.37 eV none does, and only at 6.10 eV do they all. The first polarisation lies along b and the last at 38° from a, 90° apart. In between, the strongest absorption falls back to 0.00 per μm, at 4.94 eV.", "Up to 11 eV, the mean ε₂, smoothed by 0.1 eV, has peaks of 0.68 at 6.7 eV, 0.68 at 8.1 eV, 2.4 at 9.6 eV and 2.5 at 10.3 eV.", "The shift exceeds the gap that it corrects, so the strength of the absorption near the edge is uncertain. Where that absorption is strong, the index is uncertain too, even at long wavelengths. In a magnet one shift for all transitions is crude, and those within an ion's own shell, which colour many such crystals, are missing. With Pu, spin–orbit coupling could lower the edge by anything from almost nothing to about 1.2 eV, and no value from this spectrum is corrected for that. If p, d or f levels of Pu form a band edge, spin–orbit coupling mixes them, which can brighten a weak or forbidden transition, though not one that parity forbids, and can shrink the spread between polarisations. r²SCAN+rVV10 misplaces the f levels of Pu, so the transitions from or to them are unreliable.", "A weaker band lies below the main absorption, and the onset at 1 per μm may be either's.", "The remaining notes are on the crystal's structure and ground state.", "The ground state's moments on plutonium are the spins alone, without the orbital moments that spin–orbit coupling brings. The real moments on plutonium, and their order, may be quite different, or they may vanish.", "The magnetic order is undecided, since the lowest states are too close to rank with confidence."]}, "run_times": {"this_property": ["HSE06 single point with band energies, 2 runs (12 atoms, 15 k-points, bands at 5 k-points, spin-polarised): 5.9 to 6.8 min each on 16 vCPUs (Intel Xeon).", "PBEsol+U single point, 2 runs (12 atoms, 6 k-points, spin-polarised): 22 to 33 s each on 4 vCPUs (Intel Xeon).", "PBEsol+U search for the lowest filling of the orbitals (12 atoms, 6 k-points, spin-polarised, light settings): 67 s on 4 vCPUs (Intel Xeon).", "r²SCAN+rVV10 single point with independent-particle optics, 2 runs (12 atoms, 120 k-points, spin-polarised): 98 s (1 k-point for the optics, 34 empty bands) and 18 min (91 empty bands, k·p interpolation between the k-points) on 16 vCPUs (Intel Xeon).", "Together these used 8.8 vCPU-hours."]}}